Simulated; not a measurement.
{"formula": "C4H12F6N2Si", "space_group": "C2/c", "property": "band gap under pressure", "method": {"name": "r²SCAN+rVV10, from cells of slightly less and more volume with the shape and atoms relaxed, at 0 K", "program": "dft", "known_error": "In our tests of r²SCAN on nine mostly stiff crystals without moments, the gap's dE/d ln V was on average 1.0 eV from the measured one and its dE/dP 7 meV per GPa, though a soft crystal's error per GPa can be many times that."}, "notes": ["Its molecules, chains or layers are only weakly bound to one another, so the modulus, and any slope per GPa, is rough.", "The remaining notes are on the crystal's structure and ground state.", "In a crystal of molecules, the gap in r²SCAN+rVV10 was typically 35 to 45% narrower than by G₀W₀ in our tests."], "caution": "Some of these results are doubtful; see the notes after them.", "structure": {"cell": {"a": 10.642, "b": 7.139, "c": 11.061, "beta": 98.8}, "sites": [["N", "8f", 0.2249, 0.1275, 0.3975], ["H", "8f", 0.0648, 0.2663, 0.4407], ["H", "8f", 0.1221, 0.3533, 0.3089], ["H", "8f", 0.1695, 0.026, 0.35], ["H", "8f", 0.1708, 0.4287, 0.988], ["H", "8f", 0.1877, 0.0114, 0.5618], ["H", "8f", 0.1986, 0.3497, 0.6475], ["Si", "4e", 0, 0.7773, 0.25], ["C", "8f", 0.1497, 0.3028, 0.4019], ["C", "8f", 0.2286, 0.4486, 0.4781], ["F", "8f", 0.0173, 0.0541, 0.6466], ["F", "8f", 0.0236, 0.3896, 0.6473], ["F", "8f", 0.1603, 0.2227, 0.7995]], "relaxed_in": "r²SCAN+rVV10", "starting_structure": "a measured one from the Crystallography Open Database"}, "values": {"gap_slope_with_pressure_meV_per_GPa": 207, "gap_slope_with_log_volume_eV": -3.44, "least_direct_gap_slope_with_log_volume_eV": -3.57, "hydrostatic_bulk_modulus_GPa": 16.6}, "ground_state": {"method": "r²SCAN+rVV10", "program": "dft", "energy_above_hull_meV_per_atom": 91, "band_gap_eV": 7.69, "magnetic_order": "none"}, "notes_on_the_results": {"notes": ["With 2% less and more volume (steps of 0.02 in ln V), and the shape and atoms relaxed, the pressure changes by +0.31 and −0.35 GPa, which is a bulk modulus of 16.6 GPa. Each 1% of volume changes a by 0.20%, b by −0.28% and c by 0.92%, and the angles too.", "The r²SCAN+rVV10 gap changes by +65 meV when squeezed and by −72 meV when stretched, so dE/d ln V is −3.44 eV and dE/dP is 207.0 meV per GPa.", "The least direct gap changes by +68 meV when squeezed and by −75 meV when stretched, so its dE/d ln V is −3.57 eV and its dE/dP is 214.8 meV per GPa.", "Its elastic constants didn't settle whether the structure is mechanically stable, and these results are for it with its symmetry kept.", "The remaining notes are on the crystal's structure and ground state.", "Its volume ends 6% smaller than in the measured structure from which it began. The calculation leaves out thermal and zero-point expansion."]}, "run_times": {"this_property": ["r²SCAN+rVV10 relaxation in a fixed cell, 9 runs (50 atoms, 108 k-points): from 18 s (1 step) to 82 s (7 steps) on 16 vCPUs (Intel Xeon), summing to 6.8 min.", "r²SCAN+rVV10 single point with band energies, 3 runs (50 atoms, bands at 35 k-points): from 13 s (30 k-points) to 13 s (24 k-points) on 16 vCPUs (Intel Xeon), summing to 39 s.", "Together these used 2.0 vCPU-hours."]}}